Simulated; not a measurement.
{"formula": "PrRhGe3", "space_group": "I4mm", "property": "orbital make-up of the electronic states", "method": {"name": "r²SCAN, with Löwdin's projections of the states", "program": "our DFT code", "known_error": "In our tests on 61 crystals, our DFT code and VASP agreed within 0.05 eV on a centre and 1 point on a share nine times in ten, but another choice of orbitals often changes a share by 10 to 60% of itself, and typically moves a centre by 0.1 eV, or by 0.3 for an early metal's d and 0.7 for a metal's p."}, "notes": ["Our DFT code projects the states on free atoms' orbitals, made orthogonal by Löwdin's method, and our own script averages over energy, so counts and shares are approximate.", "A shell's centre is the mean energy of the middle 80% of its filled states, over all its element's atoms, and its marks are the means around their 10% and 90% points. Its count includes its share of the bonds, so a formally empty shell has one too.", "Energies are from the Fermi level, and states are counted down to −12 eV, or −17 for Pr 5d, Ge 4s and Ge 4p. A shell may have gaps between its marks, so its centre is a mean and needn't be a level. Weight in a distant band can pull a mark far out, and the centre too.", "Densities of states are of both spins, and are converged to about 5%, except beside narrow peaks and in dips. Those at the Fermi level are averaged over about 0.1 eV, so beside a steep edge they take in its tail.", "The rest of the states lies in shells that aren't named, such as most elements' outer s, or in no orbital, as between the atoms. Most metals' empty p shells aren't projected on, so their neighbours' counts and shares take in part of that weight.", "The d shell of Pr is wide enough to take in part of the neighbours' states, so its weight in the filled states and at the Fermi level can be too high.", "The remaining notes are on the crystal's structure and ground state.", "Pr is calculated as trivalent, with its 4f electrons held in the core, so their moment and levels are left out. Its PAW file is pslibrary's, regenerated with an added f projector that was set by agreement with VASP."], "values": {"filled_shells": {"Pr 5d": {"electrons_per_atom": 2.2, "centre_eV": -3.03, "lower_mark_eV": -8.7, "upper_mark_eV": -0.7}, "Rh 4d": {"electrons_per_atom": 8.4, "centre_eV": -3.25, "lower_mark_eV": -5.3, "upper_mark_eV": -1.5}, "Ge 4s": {"electrons_per_atom": 1.4, "centre_eV": -8.78, "lower_mark_eV": -11.6, "upper_mark_eV": -3.4}, "Ge 4p": {"electrons_per_atom": 2.6, "centre_eV": -3.63, "lower_mark_eV": -8.0, "upper_mark_eV": -1.1}}, "states_at_the_fermi_level_per_eV_per_atom": 0.29, "mean_states_per_eV_per_atom_in_ranges_from_the_fermi_level": {"−1.5 to 0 eV": 0.4, "−0.3 to 0 eV": 0.3, "0 to 0.3 eV": 0.28, "0 to 1.5 eV": 0.35}, "shares_at_the_fermi_level_percent": {"Ge 4p": 43, "Rh 4d": 22, "Pr 5d": 20, "Ge 4s": 10, "the rest": 5}, "states_at_the_fermi_level_per_eV_per_atom_of_its_element": {"Pr 5d": 0.3, "Rh 4d": 0.32, "Ge 4s": 0.047, "Ge 4p": 0.21}}, "structure": {"cell": {"a": 4.418, "c": 10.046}, "sites": [["Pr", "2a", 0, 0, 0], ["Rh", "2a", 0, 0, 0.3404], ["Ge", "2a", 0, 0, 0.579], ["Ge", "4b", 0, 0.5, 0.2377]], "relaxed_in": "r²SCAN", "starting_structure": "a calculated one from the Materials Project"}, "ground_state": {"method": "r²SCAN", "program": "our DFT code", "energy_above_hull_meV_per_atom": 0, "magnetic_order_without_4f_moments": "none"}, "notes_on_the_results": {"notes": ["Within 1.5 eV of the Fermi level the density of states, per eV and atom and averaged over about 0.1 eV, is highest (0.69) at the lower end of that range. Within 1.5 eV of the Fermi level it is lowest (0.24) at +0.80 eV."]}, "run_times": {"this_property": ["Our DFT code, r²SCAN single point with density of states (5 atoms, 9×9×9 k-mesh, 16×16×16 k-mesh for the density of states): 52 s on 4 vCPUs (AMD EPYC)."]}}